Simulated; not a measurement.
{"formula": "ThTi2O6", "space_group": "C2/m", "property": "effective masses", "method": {"name": "r²SCAN without spin–orbit coupling or phonons, as the bare bands' conductivity masses, averaged over each edge's carriers at 300 K", "program": "The DFT code and BoltzTraP2 26.3.1", "known_error": "We have no test on the bands of thorium, whose masses depend strongly on the functional."}, "notes": ["A carrier's mass is the harmonic mean over directions.", "The distance to the next band is the least at one k-point, among the states within 0.1 eV of the edge.", "In reality an actinide's 5f bands are much changed by spin–orbit coupling and by correlation, which are left out, so the figures for any edge that is made of them are only a rough guide.", "Coordinates of k are in the reciprocal axes of the conventional cell.", "The remaining notes are on the crystal's structure and ground state.", "In a wide-gap oxide of Ti, V, Nb, Ta, Mo or W, the gap in r²SCAN is typically 0 to 15% below the measured edge of absorption, by our tests."], "structure": {"cell": {"a": 9.852, "b": 3.823, "c": 7.05, "beta": 119.07}, "sites": [["Th", "2a", 0, 0, 0], ["Ti", "4i", 0.1765, 0, 0.6062], ["O", "4i", 0.0237, 0, 0.6879], ["O", "4i", 0.2791, 0, 0.4056], ["O", "4i", 0.3439, 0, 0.8899]], "relaxed_in": "r²SCAN", "starting_structure": "a measured one from the Crystallography Open Database"}, "values": {"electron_mass_mₑ": 2.3, "electron_masses_by_direction_mₑ": {"along b": 1.4, "at 19° from the normal to the bc plane": 1.8, "at 19° from c": 40}, "electron_density_of_states_mass_mₑ": 3.9, "effective_density_of_conduction_states_at_300_K_per_cm3": 1.9e+20, "conduction_bottom_at": "zone-boundary point k = (1, 0, −0.5)", "distance_to_the_next_conduction_band_eV": 0.27, "hole_mass_mₑ": 1.5, "hole_masses_by_direction_mₑ": {"at 2° from c": 1.1, "along b": 1.2, "at 2° from the normal to the bc plane": 3.9}, "hole_density_of_states_mass_mₑ": 4.3, "effective_density_of_valence_states_at_300_K_per_cm3": 2.2e+20, "valence_top_at": "near k = (0.42, 0.27, 0.06)", "distance_to_the_next_valence_band_eV": 0.16}, "ground_state": {"method": "r²SCAN", "program": "dft", "energy_above_hull_meV_per_atom": 0, "magnetic_order": "none"}, "run_times": {"this_property": ["r²SCAN single point with band energies, 2 runs (9 atoms, 100 k-points): 8 s (bands at 1 k-point) and 14 s (bands at 128 k-points) on 4 vCPUs (AMD EPYC).", "r²SCAN single point with band energies, 4 runs (9 atoms, 100 k-points): from 8 s (bands at 264 k-points) to 10 s (bands at 320 k-points) on 16 vCPUs (AMD EPYC), summing to 36 s.", "BoltzTraP2, band interpolation and Boltzmann transport (9 atoms, 5 bands, 638 irreducible k-points): 11 s on 4 vCPUs (Intel Xeon).", "Together these used 12 vCPU-minutes."]}}